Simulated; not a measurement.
{"material": "amorphous Si₄₉Al₂₁Ge₁₅Zn₁₅ oxide", "family": "silicate glasses and oxynitrides", "design": {"base": "Si", "second": "Zn", "second_percent": 15, "third": "Al", "third_percent": 21, "fourth": "Ge", "fourth_percent": 15, "nitrogen": 0}, "nominal_atomic_percent": {"Al": 7.65, "Ge": 5.46, "O": 63.57, "Si": 17.85, "Zn": 5.46}, "method": "One cell of this glass, which learned potentials quenched from the melt and DFT then relaxed. One cell's values scatter about the glass's. Springs kept the hot anions from pairing. So fast a quench leaves more disorder than a real glass has, and the composition may really crystallise or unmix. VASP then calculated the cells in r²SCAN+rVV10 at one k-point, without spin. A cell counts as relaxed if no force is over 0.15 eV/Å. A learned potential proposes how the ions follow a strain or a field, and directions in which it slides are pinned. That can leave one cell's modulus a fifth too high. The moduli are Voigt's averages, an upper bound. Neighbours are counted within 1.32 times the cation's usual distance to its three nearest anions, and their means are over the cations. The mean bond length averages each kind of bond's median. The formation energy is from the elements' crystals and molecules, whose runs had their own cutoff and k-meshes, with no correction. The electrons' responses are plain r²SCAN's. The spectrum is of independent electrons on a finer mesh, with the empty bands raised by HSE06's shift. Tauc's line is fitted where α is 30,000 to 200,000 per cm, and no gap is given where it ends well below the cells' lowest transitions. The index is at 633 nm, from ε∞ in a finite field, with that spectrum's dispersion.", "check_against_measurements": {"summary": "Against measurements on dense films and bulk glasses of oxides and oxynitrides, this method's mean error, and its root-mean-square error in a change, were: density 1% low and 5% (45 cases); Young's modulus 18% low and 21% (29 cases); index 1% high and 3% (34 cases); dielectric constant κ 3% low and 37% (76 cases); Tauc gap 13% low and 23% (31 cases, and 1 with no value). Over amorphous materials of all sorts, they were 1% high and 2% for 50 bond lengths, and 1% high and 13% for 53 coordination numbers. No formation energy or thermal conductivity was compared.", "properties": {"density": {"bar": "met", "least_change_taken_as_resolved": "12%"}, "Young's modulus": {"bar": "missed, with an error in a change of 21% (23% among films), against a bar of 11% and 64% for predicting no change", "least_change_taken_as_resolved": "26%"}, "refractive index": {"bar": "missed, with an error in a change of 4.1% among films, against a bar of 3.5% and 19% for predicting no change", "least_change_taken_as_resolved": "7%"}, "dielectric constant κ": {"bar": "missed, with an error in a change of 37% (45% among films), against a bar of 15% and 90% for predicting no change", "least_change_taken_as_resolved": "45%"}, "Tauc gap": {"bar": "missed, with an error in a change of 23%, against a bar of 9% and 39% for predicting no change", "least_change_taken_as_resolved": "26%"}, "mean bond length": {"bar": "missed, with an error in a change of 2.7% among films, against a bar of 2% and 22% for predicting no change", "least_change_taken_as_resolved": "4%"}, "mean coordination number": {"bar": "missed, with an error in a change of 13% (15% among films), against a bar of 10% and 69% for predicting no change", "least_change_taken_as_resolved": "17%"}}}, "atoms_in_the_cell": {"Al": 6, "Ge": 6, "O": 63, "Si": 18, "Zn": 6}, "density_g_per_cm3": 2.958, "youngs_modulus_gpa": 50.319, "mean_coordination": 4.056, "mean_bond_length_angstrom": 1.734, "formation_energy_ev_per_atom": -2.571, "bulk_modulus_gpa": 37.99, "shear_modulus_gpa": 19.668, "failures": [], "structure_from_the_learned_potential": {"cubic_cell_side_angstrom": 11.441, "positions_angstrom": {"Al": [[10.834, 0.316, 7.949], [4.344, 10.763, 10.985], [5.678, 2.582, 9.809], [9.154, 1.923, 9.011], [4.882, 8.623, 4.356], [5.626, 4.664, 0.406]], "Ge": [[2.362, 4.48, 1.053], [1.15, 3.364, 3.699], [4.647, 11.322, 5.753], [2.8, 7.085, 3.907], [6.214, 6.091, 9.37], [9.117, 7.152, 4.886]], "O": [[5.294, 10.233, 0.913], [6.236, 3.715, 5.772], [5.502, 0.523, 10.225], [7.558, 1.822, 9.809], [3.992, 4.944, 0.884], [1.549, 3.655, 5.43], [10.947, 10.089, 7.53], [4.643, 1.616, 5.726], [8.312, 4.065, 4.029], [6.608, 0.768, 2.085], [7.569, 9.849, 2.336], [7.665, 11.025, 11.433], [9.955, 3.477, 8.881], [10.288, 0.742, 9.516], [9.433, 5.477, 0.259], [0.616, 7.717, 6.984], [5.599, 2.491, 8.071], [1.672, 1.685, 3.725], [4.04, 2.624, 10.493], [7.07, 8.608, 7.543], [6.178, 2.992, 0.655], [0.57, 1.442, 7.224], [2.591, 7.473, 10.962], [1.197, 7.313, 3.427], [3.096, 8.614, 5.048], [2.999, 0.333, 0.171], [5.097, 10.381, 4.368], [4.263, 7.539, 3.102], [4.973, 7.104, 10.023], [3.789, 3.88, 6.741], [6.057, 2.954, 3.321], [2.184, 10.356, 3.173], [7.696, 1.697, 5.05], [9.969, 0.313, 4.966], [9.976, 8.573, 5.524], [7.789, 10.802, 6.19], [2.048, 4.537, 2.792], [3.901, 9.523, 9.898], [8.14, 7.696, 3.561], [5.36, 10.655, 7.188], [2.825, 11.13, 5.713], [6.079, 6.147, 7.649], [4.165, 1.841, 1.764], [10.112, 9.119, 2.57], [5.794, 7.723, 5.471], [10.175, 5.927, 4.294], [0.678, 9.751, 5.218], [8.466, 7.831, 0.88], [9.249, 1.255, 7.276], [6.797, 5.81, 0.898], [10.026, 3.898, 6.001], [7.76, 6.596, 10.009], [1.153, 5.375, 0.198], [1.994, 2.776, 0.691], [1.716, 5.377, 7.358], [3.074, 5.847, 5.107], [0.618, 6.59, 9.398], [0.078, 7.842, 0.243], [8.111, 6.592, 6.162], [10.885, 3.542, 3.477], [5.908, 4.471, 10.041], [7.473, 10.799, 8.808], [2.88, 7.565, 8.383]], "Si": [[1.085, 6.872, 10.961], [3.304, 1.922, 0.253], [11.275, 9.0, 6.437], [2.21, 9.944, 4.704], [7.111, 3.123, 4.548], [6.92, 10.201, 7.419], [8.679, 0.69, 5.832], [3.618, 7.96, 9.808], [5.104, 2.932, 6.641], [8.113, 6.396, 0.191], [1.475, 6.835, 8.041], [7.102, 0.243, 10.085], [6.736, 10.783, 1.326], [9.856, 4.323, 4.501], [8.576, 8.59, 2.275], [2.577, 4.734, 6.139], [6.723, 7.276, 6.667], [5.803, 2.141, 1.965]], "Zn": [[9.956, 4.641, 10.238], [11.072, 3.134, 7.271], [0.243, 8.044, 2.037], [10.296, 10.243, 4.033], [1.577, 1.32, 5.66], [2.784, 0.522, 2.479]]}}, "structure_relaxed_by_dft": {"cubic_cell_side_angstrom": 11.201, "positions_angstrom": {"Al": [[10.643, 0.284, 8.044], [4.148, 10.543, 10.747], [5.555, 2.509, 9.639], [9.054, 2.015, 9.024], [4.728, 8.392, 4.041], [5.575, 4.627, 0.35]], "Ge": [[2.339, 4.51, 1.097], [1.205, 3.231, 3.567], [4.508, 11.105, 5.439], [2.633, 6.76, 3.816], [6.118, 6.006, 9.059], [9.047, 6.864, 4.771]], "O": [[5.024, 9.958, 0.942], [6.119, 3.747, 5.662], [5.356, 0.506, 10.063], [7.433, 1.781, 9.719], [3.941, 4.926, 0.762], [1.52, 3.444, 5.315], [10.607, 9.822, 7.562], [4.645, 1.628, 5.461], [8.222, 4.13, 3.94], [6.422, 0.715, 2.088], [7.249, 9.455, 2.405], [7.45, 10.662, 0.057], [9.878, 3.541, 8.739], [10.146, 0.815, 9.592], [9.382, 5.483, 0.237], [0.396, 7.4, 6.939], [5.585, 2.333, 7.891], [1.49, 1.503, 3.525], [3.853, 2.566, 10.189], [7.003, 8.417, 7.24], [6.025, 2.913, 0.546], [0.626, 1.308, 7.227], [2.592, 7.253, 10.775], [1.063, 7.115, 3.286], [3.032, 8.371, 4.882], [2.788, 0.344, 0.217], [4.874, 10.165, 4.012], [4.065, 7.19, 2.921], [4.966, 7.111, 9.745], [3.703, 3.75, 6.75], [5.988, 3.01, 3.183], [1.812, 9.925, 3.002], [7.637, 1.768, 4.937], [10.008, 0.456, 5.006], [9.648, 8.411, 5.444], [7.781, 10.665, 6.002], [2.26, 4.455, 2.871], [3.636, 9.381, 9.601], [8.324, 7.226, 3.244], [5.269, 10.398, 6.843], [2.703, 10.931, 5.399], [5.816, 6.063, 7.357], [4.024, 1.85, 1.725], [9.884, 9.192, 2.48], [5.789, 7.594, 5.096], [10.262, 5.648, 4.679], [0.624, 9.501, 5.268], [8.346, 7.851, 0.654], [9.075, 1.25, 7.343], [6.746, 5.772, 0.799], [9.961, 3.192, 5.687], [7.707, 6.46, 9.631], [1.009, 5.427, 0.483], [1.858, 2.837, 0.703], [1.459, 5.023, 7.346], [2.888, 5.757, 5.227], [0.48, 6.366, 9.383], [0.191, 8.049, 0.306], [7.934, 6.306, 5.96], [10.745, 3.562, 3.181], [5.777, 4.409, 9.751], [7.282, 10.546, 8.606], [2.721, 7.254, 8.214]], "Si": [[1.031, 6.871, 10.91], [3.146, 1.951, 0.249], [10.921, 8.766, 6.435], [2.081, 9.643, 4.581], [7.007, 3.18, 4.435], [6.832, 10.013, 7.152], [8.644, 0.868, 5.815], [3.519, 7.791, 9.564], [5.039, 2.855, 6.506], [8.056, 6.354, 0.069], [1.297, 6.538, 7.961], [6.963, 0.199, 9.915], [6.489, 10.455, 1.379], [9.787, 4.1, 4.405], [8.48, 8.412, 2.141], [2.455, 4.513, 6.121], [6.581, 7.106, 6.369], [5.658, 2.108, 1.903]], "Zn": [[10.181, 4.867, 9.95], [11.021, 3.107, 7.228], [0.539, 8.499, 2.078], [9.899, 10.08, 4.085], [0.909, 1.041, 5.393], [2.485, 0.351, 2.262]]}}, "run_times": ["melt and quench on the learned potential PET-MAD-S 1.6 (with VASP's single points, to correct its pressure), 6 runs (99 to 102 atoms): 9,595 to 10,923 s each on 4 vCPUs (AMD EPYC).", "r²SCAN+rVV10 relaxation in VASP, 6 runs (99 to 102 atoms): 775 to 3,211 s each on 16 vCPUs (AMD EPYC, Intel Xeon).", "r²SCAN response to a field in VASP, 4 runs (101 to 102 atoms): 1,065 to 3,938 s each on 16 vCPUs (AMD EPYC, Intel Xeon).", "r²SCAN response to a field in VASP (again, by damped steps, as the Born charges had missed their sum rule), 3 runs (101 to 102 atoms): 1,326 to 2,166 s each on 16 vCPUs (Intel Xeon).", "r²SCAN+rVV10 force constants in VASP, 4 runs (101 to 102 atoms): 1,009 to 2,301 s each on 16 vCPUs (AMD EPYC, Intel Xeon).", "r²SCAN+rVV10 elastic constants in VASP, 6 runs (99 to 102 atoms): 1,771 to 5,900 s each on 16 vCPUs (AMD EPYC, Intel Xeon).", "HSE06 levels in VASP, 4 runs (101 to 102 atoms): 168 to 560 s each on 16 vCPUs (AMD EPYC, Intel Xeon).", "r²SCAN optical spectrum in VASP, 4 runs (101 to 102 atoms): 540 to 1,412 s each on 16 vCPUs (AMD EPYC, Intel Xeon)."]}